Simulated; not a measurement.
{"formula": "NbWMo2B4", "space_group": "Amm2", "property": "Bader charges", "method": {"name": "r²SCAN, with Bader's analysis of the density", "program": "our DFT code", "known_error": "In our tests on over 100 crystals, our DFT code's and VASP's mean charges of an element differed by 0.01 e in the median, and by about 0.3 e at most, in perchlorates, where our DFT code's match a calculation with all the electrons."}, "notes": ["Sites are numbered by element in the order of the structure's list, and are given only where an element's atoms differ by 0.05 e or more.", "A Bader charge is not an oxidation state: in a salt it's usually smaller, and in an alloy it also counts how the atoms share the space.", "Our own script averages the atoms' charges, and gives any maximum of the density on a bond between two like atoms of a non-metal or metalloid to those atoms.", "Electrons between the atoms, as in an electride, count as an atom's unless the density has a maximum there.", "The values leave out spin–orbit coupling."], "values": {"mean_charges_e": {"Nb": 1.26, "W": 0.76, "Mo": 0.66, "B": -0.84}, "charges_of_unlike_sites_e": {"B1": -0.85, "B2": -0.76, "B3": -0.87}, "mean_basin_volumes_Å3": {"Nb": 11.7, "W": 13.4, "Mo": 12.9, "B": 8.4}}, "structure": {"cell": {"a": 6.196, "b": 3.19, "c": 8.547}, "sites": [["Nb", "2a", 0, 0, 0], ["W", "2b", 0.5, 0, 0.0025], ["Mo", "4c", 0.2537, 0, 0.2912], ["B", "2a", 0, 0, 0.7054], ["B", "2b", 0.5, 0, 0.7072], ["B", "4c", 0.2524, 0, 0.5874]], "relaxed_in": "r²SCAN", "starting_structure": "a calculated one, made by putting other elements into a structure from the Materials Project or the Crystallography Open Database and relaxing it with the learned potential PET-OMat"}, "ground_state": {"method": "r²SCAN", "program": "our DFT code", "energy_above_hull_meV_per_atom": 6, "magnetic_order": "none"}, "run_times": {"this_property": ["Our DFT code, r²SCAN single point with Bader charges (8 atoms, 1,024 k-points): 33 s on 4 vCPUs (AMD EPYC)."]}}